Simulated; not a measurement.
{"formula": "SnB2O3F2", "space_group": "P31m", "property": "piezoelectric response", "method": {"name": "r²SCAN, from the Berry phases and stresses of strained cells, the Born charges and the vibrations at Γ, at 0 K", "program": "dft", "known_error": "In our tests of r²SCAN on three crystals like wurtzite, d₃₃ was 2 to 20% from the measured one, and a soft crystal's coefficients, or those whose electrons' and atoms' parts largely cancel, can be much further off."}, "notes": ["The coefficients are the independent ones of one domain, in Voigt's notation, with x along a and y in the plane of a and b. e is for a held strain, and d for a free crystal.", "The values leave out spin–orbit coupling.", "The remaining notes are on the crystal's structure and ground state.", "The gap in r²SCAN is typically 20 to 30% too narrow, by our tests."], "values": {"largest_longitudinal_e_C_per_m2": 1.33, "largest_longitudinal_d_pC_per_N": 23.0, "largest_shear_d_pC_per_N": 22.4, "size_of_hydrostatic_d_pC_per_N": 25.9, "largest_longitudinal_g_mV_m_per_N": 220, "largest_thickness_coupling_k2_percent": 29.9, "largest_shear_thickness_coupling_k2_percent": 13.5, "largest_clamped_film_e31f_C_per_m2": 0.47, "largest_harvesting_figure_GPa": 2.1, "e_C_per_m2": {"e11": -0.08, "e15": 0.69, "e31": 0.86, "e33": 1.29}, "d_pC_per_N": {"d11": -1.2, "d15": 22.3, "d31": 1.5, "d33": 23.0}, "elastic_constants_GPa": {"C11": 244, "C12": 64.2, "C13": 17.6, "C33": 53.9, "C44": 31.8, "C15": 6.2}}, "structure": {"cell": {"a": 4.509, "c": 4.78}, "sites": [["Sn", "1a", 0, 0, 0], ["B", "2b", "1/3", "2/3", 0.3987], ["O", "3c", 0.3941, 0, 0.2948], ["F", "2b", "1/3", "2/3", 0.6945]], "relaxed_in": "r²SCAN", "starting_structure": "a calculated one from the Open Quantum Materials Database"}, "ground_state": {"method": "r²SCAN", "program": "dft", "energy_above_hull_meV_per_atom": 0, "magnetic_order": "none"}, "notes_on_the_results": {"notes": ["The longitudinal e is largest in size along (x, y, z) = (−0.50, 0.00, 0.86), at +1.33 C/m². Of that, −0.47 comes from the electrons with the atoms held, and +1.80 from the atoms' shifts, to which the vibration at 184 cm⁻¹ (46% Sn, 26% O and 22% F, by kinetic energy) gives +1.29.", "A plate's most nearly longitudinal thickness vibration has a coupling k² of up to 29.9%, with the plate's normal along c. Along it, the static permittivity with the cell held is 8.2, and the stiffness against stretching is 54 GPa. A shear thickness vibration's k² is up to 13.5%, with the normal along (x, y, z) = (0.77, 0.00, 0.63).", "In a film that its substrate holds in the plane, the transverse coefficient e₃₁,f, which is the charge on its faces for a stretch in the plane, is up to 0.47 C/m² in size, with the film's normal along (x, y, z) = (0.34, 0.00, 0.94). The harvesting figure e₃₁,f²/ε is up to 2.1 GPa, with the normal along (x, y, z) = (0.27, 0.00, 0.96), where the film's relative permittivity is 11.8.", "In size, the largest longitudinal d is 23.0 pC/N, along c. The largest voltage coefficient g of a plate with electrodes on its faces, which is d over the free crystal's permittivity, both along its normal, is 220 mV m/N, along c. The largest shear coefficient of any cut is 22.4 pC/N in size, with the field along the lattice's [1 −1 0], and the shear in a plane that contains the field. The hydrostatic coefficient, which is the polarisation that an equal pressure on all sides gives, is 25.9 pC/N in size. For a field along the polar axis, in whichever sense gives the larger result, the least of the three principal strain coefficients is 1.5 pC/N, so the crystal swells in every direction."]}, "run_times": {"this_property": ["r²SCAN DFPT Γ-point phonons, permittivity and Born charges with their ground state (8 atoms, 5×5×5 k-mesh): 27 s on 16 vCPUs (AMD EPYC).", "r²SCAN single point with Berry-phase polarisation, 5 runs (8 atoms, 6×6×6 k-mesh): 8 to 13 s each on 4 vCPUs (AMD EPYC), summing to 57 s.", "Together these used 11 vCPU-minutes."]}}